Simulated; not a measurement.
{"formula": "Y2Cu4AgGa3", "space_group": "P-4m2", "property": "relaxed structure and formation energy", "method": {"name": "r²SCAN", "program": "dft", "known_error": "On alloys and other crystals with few anions or none in our tests, it missed measured formation enthalpies by 0.05 eV per atom and volumes by 1.5% on average. Its competing phases and elements may have used any of our builds. Put on one zero, their energies agreed within 0.13 meV per atom in nine of ten, but about one magnetic run in fifty ended in another state."}, "notes": ["A learned potential took the relaxation's first steps, and DFT finished it. No distortion of lower symmetry was looked for, except any that an order of spins or orbitals brings, so the crystal may be unstable against one.", "The hull is built from a list of measured and predicted phases of these elements, in the same method. Most of those were relaxed by a learned potential and then loosely by DFT, which in a few left the potential's cell as it was.", "In our tests the cohesive energies of 22 transition metals missed by 0.4 eV per atom on average, and a compound carries its elements' errors in proportion.", "The states at the Fermi level are averaged over about 0.1 eV.", "A label such as Cu1 counts that element's sites, in the structure's order.", "The formation energy is relative to hcp Y (ferromagnetic in r²SCAN, unlike the real metal; the moments lower that metal by about 40 meV per Y atom), fcc Cu, fcc Ag and α-Ga.", "Our list of phases has no other structure of this formula, so none was compared."], "structure": {"cell": {"a": 4.084, "c": 10.327}, "sites": [["Y", "2g", 0, 0.5, 0.2386], ["Cu", "1a", 0, 0, 0], ["Cu", "1b", 0.5, 0.5, 0], ["Cu", "2g", 0, 0.5, 0.6455], ["Ag", "1c", 0.5, 0.5, 0.5], ["Ga", "1d", 0, 0, 0.5], ["Ga", "2g", 0, 0.5, 0.8741]], "relaxed_in": "r²SCAN", "before_relaxation": {"source": "a calculated one from the Alexandria database", "space_group": "P-4m2", "cell": {"a": 4.042, "c": 10.818}, "sites": [["Y", "2g", 0, 0.5, 0.2429], ["Cu", "1a", 0, 0, 0], ["Cu", "1b", 0.5, 0.5, 0], ["Cu", "2g", 0, 0.5, 0.6497], ["Ag", "1c", 0.5, 0.5, 0.5], ["Ga", "1d", 0, 0, 0.5], ["Ga", "2g", 0, 0.5, 0.8705]]}}, "values": {"formation_energy_eV_per_atom": -0.372, "energy_above_hull_meV_per_atom": 56, "cohesive_energy_eV_per_atom": 3.89, "band_gap_eV": 0.0, "states_at_fermi_level_per_eV_per_atom": 0.55, "unenhanced_sommerfeld_coefficient_mJ_per_K2_per_mol_of_atoms": 1.29, "density_g_per_cm3": 7.22, "volume_Å3_per_atom": 17.23, "magnetic_order": "none", "dimensions_of_bonding": 3, "is_polar": false, "nearest_neighbours_Å": {"Cu–Ga": 2.36, "Cu–Ag": 2.54, "Y–Ga": 3.11}, "neighbours": {"Y": "6 Ga (4 at 3.11 and 2 at 3.38 Å), 8 Cu (4 at 3.13 and 4 at 3.20 Å) and 2 Ag at 3.38 Å", "Cu1 and Cu2": "4 Ga at 2.42 Å, 4 Cu at 2.89 Å and 4 Y at 3.20 Å [distorted cuboctahedron]", "Cu3": "3 Ga (1 at 2.36 and 2 at 2.54 Å), 2 Ag at 2.54 Å and 4 Y at 3.13 Å", "Ag": "4 Cu at 2.54 Å, 4 Ga at 2.89 Å and 4 Y at 3.38 Å [distorted cuboctahedron]", "Ga1": "4 Cu at 2.54 Å, 4 Ag at 2.89 Å and 4 Y at 3.38 Å [distorted cuboctahedron]", "Ga2": "5 Cu (1 at 2.36 and 4 at 2.42 Å) and 4 Y at 3.11 Å"}, "shortest_distances_of_other_pairs_Å": {"Ga–Ga": 3.89}, "lowest_mixture_of_other_formulas": [{"formula": "YCu3Ga2", "space_group": "Cmmm", "share_of_atoms": 0.709, "formation_energy_eV_per_atom": -0.417, "structure_is_by_analogy": true}, {"formula": "YAgGa", "space_group": "Imm2", "share_of_atoms": 0.191, "formation_energy_eV_per_atom": -0.573, "structure_is_by_analogy": true}, {"formula": "YCu4Ag", "space_group": "F-43m", "share_of_atoms": 0.068, "formation_energy_eV_per_atom": -0.223, "structure_is_by_analogy": true}, {"formula": "Y14Ag51", "space_group": "P-6", "share_of_atoms": 0.032, "formation_energy_eV_per_atom": -0.239, "structure_is_from": "the Materials Project"}], "energy_above_that_mixture_meV_per_atom": 56}, "notes_on_the_results": {"notes": ["No lower state came from starting with parallel or opposed spins."]}, "run_times": {"relaxation_and_ground_state": ["The learned potential PET-MAD, first guess at the structure, which DFT may not use (10 atoms): 13 s on 4 vCPUs (AMD EPYC).", "r²SCAN single point, 10 runs: from 14 s (10 atoms, 216 k-points, light settings) to 82 s (20 atoms, 98 k-points, spin-polarised, light settings) on 4 vCPUs (AMD EPYC), summing to 5.8 min.", "r²SCAN single point, 2 runs (20 atoms, 108 k-points, spin-polarised, light settings): 20 to 32 s each on 16 vCPUs (AMD EPYC).", "r²SCAN relaxation, 2 runs (10 atoms): 11 s (256 k-points, 8 steps) and 16 s (486 k-points, 5 steps) on 16 vCPUs (AMD EPYC).", "r²SCAN single point with band energies (10 atoms, 256 k-points, bands at 126 k-points): 15 s on 16 vCPUs (AMD EPYC).", "Together these used 49 vCPU-minutes."]}}